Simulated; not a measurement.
{"series": "F as an interstitial at the grain boundaries of NiAl (CsCl type)", "what_changes": "the boundary", "about": "These values are gathered from the members' own records, and the series may have further members that aren't given here. A pair of members is compared in the methods that have both. The methods disagree on it if two put it in opposite orders, each by more than any stated margin, and it's otherwise too close to tell if one is within that margin. Signs are counted likewise. A percentage is null where the mean size is within the margin. Agreement between methods doesn't show that they're right.", "quantities": [{"quantity": "segregation energy, in eV: the guest's lowest form at the boundary less its lowest in the bulk, so negative where it's bound", "methods_and_checks": ["r²SCAN relaxations, from a learned potential's search, with the other methods as single points on those structures, scaled to their own lattices. They're at 0 K, with one guest in a small periodic cell. A guest is kept to its named sort of site, in the bulk too, though it may prefer another. In our tests on 6 cases in conducting compounds, twice the area moved the lowest segregation energy by 0.03 eV on average (3% of the mean size, and at most 0.05 eV), and the change in the work of separation by 0.02 eV on average (2% of the mean size, and at most 0.03 eV). Harder searches on other potentials found a form over 0.05 eV lower, in the bulk or at the boundary, in 1 of 20 random cases, and on the faces in 1 of 20. The wider cells were of NiAl, RuAl and TiN, the searches were in those, ZrN and TaN, and neither had a silicide or an antisite. An added guest in a conducting compound has many forms. Too few measurements could be compared to pass or fail our segregation energies in conducting compounds. Against the only one, a loosely measured free energy in NiAl, r²SCAN bound the guest too strongly, by 438% of the measured size."], "members": [{"member": "Σ3 (112)[1-10] symmetric tilt boundary", "r²SCAN": -0.85, "PBEsol": -0.8, "RPBE": -0.81}, {"member": "Σ3 (111)[1-10] symmetric tilt boundary", "r²SCAN": -1.61, "PBEsol": -1.5, "RPBE": -1.5}, {"member": "Σ7 (321)[-111] symmetric tilt boundary", "r²SCAN": -1.96, "PBEsol": -1.92, "RPBE": -1.79}, {"member": "Σ5 (210)[001] symmetric tilt boundary", "r²SCAN": -2.04, "PBEsol": -2.04, "RPBE": -1.9}, {"member": "Σ9 (221)[1-10] symmetric tilt boundary", "r²SCAN": -2.27, "PBEsol": -2.24, "RPBE": -2.11}, {"member": "Σ5 (310)[001] symmetric tilt boundary", "r²SCAN": -2.26, "PBEsol": -2.17, "RPBE": -2.04}], "agreement": {"margin": 0.05, "all methods": {"on_each_member's_sign": {"agree": 6, "disagree": 0}, "on_each_pair's_order": {"agree": 14, "disagree": 0, "too_close_to_tell": 1}}, "PBEsol against r²SCAN": {"on_each_member's_sign": {"agree": 6, "disagree": 0}, "on_each_pair's_order": {"agree": 14, "disagree": 0, "too_close_to_tell": 1}, "mean_difference": 0.0533, "mean_absolute_difference_as_percent_of_the_mean_size": 2.9, "mean_absolute_difference_in_changes_between_members_as_percent_of_their_mean_size": 8.1}, "RPBE against r²SCAN": {"on_each_member's_sign": {"agree": 6, "disagree": 0}, "on_each_pair's_order": {"agree": 14, "disagree": 0, "too_close_to_tell": 1}, "mean_difference": 0.14, "mean_absolute_difference_as_percent_of_the_mean_size": 7.6, "mean_absolute_difference_in_changes_between_members_as_percent_of_their_mean_size": 12.0}}}, {"quantity": "change in the ideal work of separation, in eV for each guest, when the boundary is parted into two free faces, with the guest in its lowest form on or just under either face", "methods_and_checks": ["r²SCAN relaxations, from a learned potential's search, with the other methods as single points on those structures, scaled to their own lattices. They're at 0 K, with one guest in a small periodic cell. A guest is kept to its named sort of site, in the bulk too, though it may prefer another. In our tests on 6 cases in conducting compounds, twice the area moved the lowest segregation energy by 0.03 eV on average (3% of the mean size, and at most 0.05 eV), and the change in the work of separation by 0.02 eV on average (2% of the mean size, and at most 0.03 eV). Harder searches on other potentials found a form over 0.05 eV lower, in the bulk or at the boundary, in 1 of 20 random cases, and on the faces in 1 of 20. The wider cells were of NiAl, RuAl and TiN, the searches were in those, ZrN and TaN, and neither had a silicide or an antisite. An added guest in a conducting compound has many forms. Too few measurements could be compared to pass or fail our changes to cohesion in conducting compounds. r²SCAN had the right sign for 0 of 2 guests that mechanical tests find to strengthen NiAl's boundaries, or for 2 of 2 with the guest left where the cut finds it. No other compound was checked."], "members": [{"member": "Σ3 (112)[1-10] symmetric tilt boundary", "r²SCAN": -3.86, "PBEsol": -3.76, "RPBE": -3.69}, {"member": "Σ3 (111)[1-10] symmetric tilt boundary", "note": "Relaxed again without the guest, the host of the lowest form on the faces ends in another form, 0.67 eV below the clean parted cell in r²SCAN. The guest's energies there count from that host. If it takes that form only once the guest has gone, they're too high by as much. So its faces are metastable, and the value of a guest that disturbs them is unsure by up to about 0.7 eV.", "r²SCAN": -3.12, "PBEsol": -3.07, "RPBE": -3.11}, {"member": "Σ7 (321)[-111] symmetric tilt boundary", "r²SCAN": -2.6, "PBEsol": -2.51, "RPBE": -2.59}, {"member": "Σ5 (210)[001] symmetric tilt boundary", "r²SCAN": -2.87, "PBEsol": -2.73, "RPBE": -2.88}, {"member": "Σ9 (221)[1-10] symmetric tilt boundary", "r²SCAN": -2.43, "PBEsol": -2.31, "RPBE": -2.48}, {"member": "Σ5 (310)[001] symmetric tilt boundary", "note": "In r²SCAN, on the faces, the cell without the guest is magnetic, which may be an artefact.", "r²SCAN": -2.58, "PBEsol": -2.54, "RPBE": -2.7}], "agreement": {"margin": 0.05, "all methods": {"on_each_member's_sign": {"agree": 6, "disagree": 0}, "on_each_pair's_order": {"agree": 14, "disagree": 0, "too_close_to_tell": 1}}, "PBEsol against r²SCAN": {"on_each_member's_sign": {"agree": 6, "disagree": 0}, "on_each_pair's_order": {"agree": 14, "disagree": 0, "too_close_to_tell": 1}, "mean_difference": 0.09, "mean_absolute_difference_as_percent_of_the_mean_size": 3.1, "mean_absolute_difference_in_changes_between_members_as_percent_of_their_mean_size": 8.0}, "RPBE against r²SCAN": {"on_each_member's_sign": {"agree": 6, "disagree": 0}, "on_each_pair's_order": {"agree": 14, "disagree": 0, "too_close_to_tell": 1}, "mean_difference": 0.00167, "mean_absolute_difference_as_percent_of_the_mean_size": 2.1, "mean_absolute_difference_in_changes_between_members_as_percent_of_their_mean_size": 18.3}}}]}